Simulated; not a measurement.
{"formula": "La2NiPtP2", "space_group": "P-6m2", "property": "electron–phonon coupling and superconductivity", "method": {"name": "Harmonic phonons and their coupling to the electrons by linear response in r²SCAN, without spin–orbit coupling, and then the isotropic Eliashberg equations, with an assumed μ* of 0.13, the conventional value (arXiv:cond-mat/9604124), which we take at the phonons' root mean square energy", "program": "dft", "known_error": "In our tests on 39 superconductors it gave 0.3 to 5.5 times the measured transition temperature, and typically 1.3 times, on 20 its λ was typically 1.5 times the value inferred from experiment, and a few metals that hardly superconduct, or don't, got transitions of up to 12 K."}, "notes": ["The mesh of phonons stands for a supercell 12 Å wide. The electrons' smearing of 0.4 eV, with which the phonons were calculated, can hide a weak charge-density wave. For the sums over the Fermi surface, the phonons and their coupling were interpolated onto a much denser mesh.", "Spin–orbit coupling is left out, which may matter with Pt.", "A transition temperature of zero means that none was found down to 0.1 K."], "caution": "Some of these results are doubtful; see the notes after them.", "values": {"electron_phonon_coupling_lambda": 0.29, "lambda_by_the_element_that_moves": {"La": 0.11, "Ni": 0.04, "Pt": 0.06, "P": 0.09}, "three_lowest_branches_share_of_lambda_percent": 26, "most_strongly_coupled_share_of_the_zone_that_gives_half_of_lambda_percent": 35, "superconducting_temperature_K": 0.0, "superconducting_temperature_at_other_mu_star_K": {"0.10": 0, "0.16": 0}, "superconducting_temperature_anisotropic_K": 0.0, "sommerfeld_coefficient_with_phonon_enhancement_mJ_per_K2_per_mol_of_formula_units": 5.6, "states_of_both_spins_at_fermi_level_per_eV_per_atom": 0.3, "plasma_energy_eV": 2.8, "root_mean_square_fermi_speed_1e6_m_per_s": 0.45, "coupling_weighted_logarithmic_mean_phonon_energy_meV": 13, "coupling_weighted_root_mean_square_phonon_energy_meV": 18, "lambda_times_mean_square_phonon_energy_meV2": 98, "phonon_energy_below_which_half_of_lambda_lies_meV": 13, "highest_phonon_energy_meV": 45}, "structure": {"cell": {"a": 4.122, "c": 8.273}, "sites": [["La", "2g", 0, 0, 0.2424], ["Ni", "1c", "1/3", "2/3", 0], ["Pt", "1f", "2/3", "1/3", 0.5], ["P", "1d", "1/3", "2/3", 0.5], ["P", "1e", "2/3", "1/3", 0]], "relaxed_in": "r²SCAN", "starting_structure": "a calculated one from the Open Quantum Materials Database"}, "ground_state": {"method": "r²SCAN", "program": "dft", "energy_above_hull_meV_per_atom": 17, "magnetic_order": "none"}, "notes_on_the_results": {"notes": ["A separate calculation in PBEsol, with spin–orbit coupling, found an imaginary harmonic phonon, of 4.9i meV. So the crystal may distort, or its softest phonons may depend much on the method or the meshes, and these values may be well off.", "The density of states is averaged over much less than 0.1 eV, and a mean over that range differs from it.", "With an eighth of the points on the mesh for the Fermi surface, λ comes out 1% lower. The full mesh's density of states is within 3% of the converged one. The phonons' own mesh wasn't refined. At q = (0.5, 0, 0) and q = (0.5, 0, 0.5) in the reciprocal axes of the cell that is given, where a distortion would double the primitive cell, the phonons are merely interpolated, so an instability there could be missed."]}, "run_times": {"this_property": ["r²SCAN single point, 2 runs (6 atoms): 7 s (108 k-points) and 19 s (864 k-points) on 4 vCPUs (Intel Xeon).", "r²SCAN relaxation (6 atoms, 405 k-points, 5 steps): 23 s on 4 vCPUs (Intel Xeon).", "r²SCAN relaxation (6 atoms, 864 k-points, 6 steps): 13 s on 16 vCPUs (Intel Xeon).", "r²SCAN DFPT electron–phonon coupling with its ground state, Boltzmann resistivity and Eliashberg equations (6 atoms, 486 k-points, 18-point q-mesh, 9,216-point fine k- and q-mesh): 7.9 min on 60 vCPUs (Intel Xeon).", "Together these used 8.0 vCPU-hours."]}}